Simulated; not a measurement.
{"formula": "Mg3NiIr2In3", "space_group": "P-62m", "property": "Mössbauer parameters", "of": {"nucleus": "193Ir"}, "method": {"name": "r²SCAN", "program": "dft", "known_error": "These runs use's own PAW data, which differ from the ground state's."}, "notes": ["Spin–orbit coupling is left out, which can move the gradients at and beside Ir and In. In our tests it moved some heavy elements' by next to nothing, and Bi's in Bi₂Se₃ by over half."], "caution": "Some of these results are doubtful; see the notes after them.", "structure": {"cell": {"a": 7.582, "c": 3.135}, "sites": [["Mg", "3f", 0.3912, 0, 0], ["Ni", "1a", 0, 0, 0], ["Ir", "2d", "1/3", "2/3", 0.5], ["In", "3g", 0.7234, 0, 0.5]], "relaxed_in": "r²SCAN", "starting_structure": "a calculated one from the Alexandria database"}, "values": {"sites": {"Ir": {"isomer_shift_mm_per_s": -0.14, "quadrupole_splitting_mm_per_s": 0.09}}}, "ground_state": {"method": "r²SCAN", "program": "dft", "energy_above_hull_meV_per_atom": 73, "magnetic_order": "none"}, "notes_on_the_results": {"notes": ["The parameters are for atoms at rest. Velocities are for the γ ray of 73 keV. The splitting has the sign of eQVzz, for the ground level's tabulated quadrupole moment Q of +751 mb (Stone, IAEA, INDC(NDS)-0833, 2021).", "At Ir, a coarser mesh of k-points changes the quadrupole splitting by 0.08 mm/s.", "So its gradient, in 10²¹ V/m², isn't given as a value: Vzz = +0.59 along c and η = 0.", "By Löwdin's projections in the DFT code, Ir's d orbitals hold 8.49 electrons, and dxy + dx²−y² − (dxz + dyz)/2 − dz² is +0.03, with z along the axis of Vzz. These counts move charge from anions to cations, so they compare only between sites with like neighbours, and to about 0.03 electron. A positive imbalance makes Vzz more positive, but uneven p orbitals, which aren't counted, often outweigh it.", "The isomer shift is against Ir metal, from the density at the nucleus by a straight line that is fitted to the measured shifts of 7 sites. So few sites make the known error itself unsure, and five of them are complex ions, which we calculated in salts of our own choice."]}, "run_times": {"this_property": ["r²SCAN single point with electric field gradients (9 atoms, 3,146 k-points): 79 s on 4 vCPUs (Intel Xeon).", "r²SCAN single point with electric field gradients on a coarser k-mesh as a check (9 atoms, 1,620 k-points): 79 s on 4 vCPUs (Intel Xeon).", "r²SCAN single point (9 atoms, 784 k-points): 34 s on 4 vCPUs (AMD EPYC).", "Together these used 13 vCPU-minutes."]}}